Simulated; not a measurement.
{"formula": "C12H6N2O2S2", "space_group": "P2_1/c", "property": "spin–orbit splittings at the band edges", "method": {"name": "r²SCAN with spin–orbit coupling", "program": "dft", "known_error": "In our tests on 11 semiconductors with no atom heavier than tellurium, r²SCAN's split-off energies were typically 5% under the measured ones (in Carrier and Wei, arXiv:cond-mat/0403409), while its gaps are usually too narrow, and its spin splittings have had only one test against measurement (Sakano et al., arXiv:1205.3005)."}, "notes": ["The bands, and so the gap, were made self-consistent with spin–orbit coupling, with no atom moved.", "The crystal has an inversion, which with time reversal keeps every level twofold, so no band's spins are split.", "Coordinates of k are in the reciprocal axes of the conventional cell."], "caution": "The crystal's structure or ground state is in some doubt; see the notes after the results.", "values": {"r²SCAN_gap_without_the_coupling_eV": 1.12, "r²SCAN_gap_with_the_coupling_eV": 1.12, "valence_top_at": "near k = (0.49, 0.47, −0.02)", "conduction_bottom_at": "near k = (0.49, 0.47, −0.02)", "valence_spin_splitting_meV": 0, "valence_spin_splitting_coefficient_α_eV_Å": 0, "conduction_spin_splitting_meV": 0, "conduction_spin_splitting_coefficient_α_eV_Å": 0}, "structure": {"cell": {"a": 8.157, "b": 4.682, "c": 15.422, "beta": 115.28}, "sites": [["C", "4e", 0.0035, 0.0752, 0.3762], ["C", "4e", 0.0419, 0.5855, 0.0393], ["C", "4e", 0.1794, 0.7044, 0.5633], ["C", "4e", 0.212, 0.5925, 0.6529], ["C", "4e", 0.3444, 0.1217, 0.1858], ["C", "4e", 0.4146, 0.1663, 0.1197], ["H", "4e", 0.0995, 0.6807, 0.7533], ["H", "4e", 0.3879, 0.2371, 0.2527], ["H", "4e", 0.4812, 0.6836, 0.8755], ["O", "4e", 0.1151, 0.5837, 0.8665], ["N", "4e", 0.103, 0.7276, 0.6889], ["S", "4e", 0.3176, 0.5436, 0.5193]], "relaxed_in": "r²SCAN+rVV10", "starting_structure": "a measured one from the Crystallography Open Database"}, "ground_state": {"method": "r²SCAN+rVV10", "program": "dft", "energy_above_hull_meV_per_atom": 249, "magnetic_order": "none"}, "notes_on_the_results": {"notes": ["Without the coupling, neither edge is a threefold level that lies clear of the other bands, so no split-off energy is given.", "The remaining notes are on the crystal's structure and ground state.", "In our tests on crystals of molecules, so narrow a gap in r²SCAN+rVV10 was typically 25 to 40% narrower than HSE06's, which may itself be too narrow."]}, "run_times": {"this_property": ["r²SCAN single point (48 atoms, 18 k-points): 16 s on 4 vCPUs (Intel Xeon).", "r²SCAN single point (48 atoms, 80 k-points): 24 s on 16 vCPUs (Intel Xeon).", "r²SCAN single point with band energies, 2 runs (48 atoms, 18 k-points): 9 s (bands at 18 k-points) and 27 s (bands at 55 k-points) on 16 vCPUs.", "r²SCAN+SOC single point with band energies (48 atoms, 18 k-points, with a search for the band edges over many further k-points): 67 s on 16 vCPUs (AMD EPYC).", "Together these used 35 vCPU-minutes."]}}